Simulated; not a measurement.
{"formula": "Ni(NO3)2·6H2O", "space_group": "P-1", "property": "electric field gradients and quadrupole couplings", "method": {"name": "r²SCAN+U+rVV10 (U = 2.4 eV on Ni)", "program": "our DFT code", "known_error": "In our tests on 74 crystals, none a known magnet or with a U, 83 quadrupole couplings lay typically 10% from the measured ones, but small ones can be far off, and in four salts with nearly degenerate d orbitals Fe's Mössbauer splittings were mostly 1.6 to 3 times too large."}, "notes": ["The gradients are for atoms at rest. Vzz is the tensor's principal value of largest size. A coupling is the size of eQVzz/h, for the isotope's tabulated quadrupole moment Q (Stone, IAEA, INDC(NDS)-0833, 2021). A site's number counts its element's sites in the structure's order.", "The gradient at Ni is less sure than the known error says. In our repeats of gradients over 0.3 × 10²¹ V/m² that passed our other checks, our DFT code's and VASP's sizes differed by over a quarter at 17 of 48 sites of Ni and 12 of 44 of Ir, against 4% of all others.", "The gradients are those of the magnetic state, whose order, uneven filling of the orbitals or slight distortion can give a site a gradient or an asymmetry that the structure's symmetry forbids. Where it makes a site's atoms differ, the largest is given. An NQR line leaves out the hyperfine field of that order, which would split it.", "Our tests had no ²H, and no ¹⁴N in a molecule. Where water or a CH₃, NH₃ or NH₄ group turns, a measured coupling is an average, and can be far smaller.", "The remaining notes are on the crystal's structure and ground state.", "In our tests on oxides of divalent Mn or Ni, the gap in r²SCAN with a U was mostly too narrow, by up to 1.8 eV.", "r²SCAN+U+rVV10 can choose the wrong magnetic order, or give one to a crystal that really has none."], "caution": "Some of these results are doubtful; see the notes after them.", "values": {"sites": {"N1": {"Vzz_1e21_V_per_m2": 0.47, "asymmetry": 0.93, "Vzz_axis": "at 82° to its shortest bond (to O)", "isotope": "14N", "quadrupole_coupling_size_MHz": 0.233, "highest_NQR_line_MHz": 0.229}, "N2": {"Vzz_1e21_V_per_m2": 0.48, "asymmetry": 0.96, "Vzz_axis": "towards a neighbouring O", "isotope": "14N", "quadrupole_coupling_size_MHz": 0.237, "highest_NQR_line_MHz": 0.234}, "H1": {"Vzz_1e21_V_per_m2": 3.89, "asymmetry": 0.1, "isotope": "2H", "quadrupole_coupling_size_MHz": 0.269, "highest_NQR_line_MHz": 0.208}, "H2": {"Vzz_1e21_V_per_m2": 3.68, "asymmetry": 0.13, "isotope": "2H", "quadrupole_coupling_size_MHz": 0.254, "highest_NQR_line_MHz": 0.199}, "H3": {"Vzz_1e21_V_per_m2": 3.24, "asymmetry": 0.13, "isotope": "2H", "quadrupole_coupling_size_MHz": 0.224, "highest_NQR_line_MHz": 0.175}, "H4": {"Vzz_1e21_V_per_m2": 3.57, "asymmetry": 0.09, "isotope": "2H", "quadrupole_coupling_size_MHz": 0.247, "highest_NQR_line_MHz": 0.19}, "H5": {"Vzz_1e21_V_per_m2": 3.21, "asymmetry": 0.11, "isotope": "2H", "quadrupole_coupling_size_MHz": 0.222, "highest_NQR_line_MHz": 0.173}, "H6": {"Vzz_1e21_V_per_m2": 3.45, "asymmetry": 0.11, "isotope": "2H", "quadrupole_coupling_size_MHz": 0.239, "highest_NQR_line_MHz": 0.186}, "H7": {"Vzz_1e21_V_per_m2": 3.61, "asymmetry": 0.13, "isotope": "2H", "quadrupole_coupling_size_MHz": 0.25, "highest_NQR_line_MHz": 0.195}, "H8": {"Vzz_1e21_V_per_m2": 3.47, "asymmetry": 0.11, "isotope": "2H", "quadrupole_coupling_size_MHz": 0.24, "highest_NQR_line_MHz": 0.187}, "H9": {"Vzz_1e21_V_per_m2": 3.47, "asymmetry": 0.11, "isotope": "2H", "quadrupole_coupling_size_MHz": 0.24, "highest_NQR_line_MHz": 0.186}, "H10": {"Vzz_1e21_V_per_m2": 3.25, "asymmetry": 0.12, "isotope": "2H", "quadrupole_coupling_size_MHz": 0.224, "highest_NQR_line_MHz": 0.175}, "H11": {"Vzz_1e21_V_per_m2": 3.72, "asymmetry": 0.1, "isotope": "2H", "quadrupole_coupling_size_MHz": 0.257, "highest_NQR_line_MHz": 0.199}, "H12": {"Vzz_1e21_V_per_m2": 3.36, "asymmetry": 0.14, "isotope": "2H", "quadrupole_coupling_size_MHz": 0.232, "highest_NQR_line_MHz": 0.182}, "Ni": {"Vzz_1e21_V_per_m2": 1.63, "asymmetry": 0.26, "isotope": "61Ni", "quadrupole_coupling_size_MHz": 6.4, "highest_NQR_line_MHz": 3.24}, "O1": {"Vzz_1e21_V_per_m2": -13.8, "asymmetry": 0.74, "isotope": "17O", "quadrupole_coupling_size_MHz": 8.57, "highest_NQR_line_MHz": 2.37}, "O2": {"Vzz_1e21_V_per_m2": 21.9, "asymmetry": 0.7, "isotope": "17O", "quadrupole_coupling_size_MHz": 13.6, "highest_NQR_line_MHz": 3.77}, "O3": {"Vzz_1e21_V_per_m2": 20.6, "asymmetry": 0.89, "isotope": "17O", "quadrupole_coupling_size_MHz": 12.8, "highest_NQR_line_MHz": 3.44}, "O4": {"Vzz_1e21_V_per_m2": 21.2, "asymmetry": 0.83, "isotope": "17O", "quadrupole_coupling_size_MHz": 13.1, "highest_NQR_line_MHz": 3.56}, "O5": {"Vzz_1e21_V_per_m2": 21.3, "asymmetry": 0.79, "isotope": "17O", "quadrupole_coupling_size_MHz": 13.2, "highest_NQR_line_MHz": 3.61}, "O6": {"Vzz_1e21_V_per_m2": 21.8, "asymmetry": 0.84, "isotope": "17O", "quadrupole_coupling_size_MHz": 13.5, "highest_NQR_line_MHz": 3.66}, "O7": {"Vzz_1e21_V_per_m2": -13.1, "asymmetry": 0.72, "isotope": "17O", "quadrupole_coupling_size_MHz": 8.1, "highest_NQR_line_MHz": 2.24}, "O8": {"Vzz_1e21_V_per_m2": -13.1, "asymmetry": 0.66, "isotope": "17O", "quadrupole_coupling_size_MHz": 8.13, "highest_NQR_line_MHz": 2.28}, "O9": {"Vzz_1e21_V_per_m2": -11.9, "asymmetry": 0.82, "isotope": "17O", "quadrupole_coupling_size_MHz": 7.35, "highest_NQR_line_MHz": 2.0}, "O10": {"Vzz_1e21_V_per_m2": -13.8, "asymmetry": 0.65, "isotope": "17O", "quadrupole_coupling_size_MHz": 8.54, "highest_NQR_line_MHz": 2.39}, "O11": {"Vzz_1e21_V_per_m2": -12.9, "asymmetry": 0.8, "isotope": "17O", "quadrupole_coupling_size_MHz": 7.98, "highest_NQR_line_MHz": 2.18}, "O12": {"Vzz_1e21_V_per_m2": 21.9, "asymmetry": 0.63, "isotope": "17O", "quadrupole_coupling_size_MHz": 13.5, "highest_NQR_line_MHz": 3.81}}}, "structure": {"cell": {"a": 5.652, "b": 7.597, "c": 11.163, "alpha": 107.13, "beta": 97.64, "gamma": 100.55}, "sites": [["N", "2i", 0.0637, 0.2617, 0.3882], ["N", "2i", 0.2861, 0.0543, 0.1277], ["H", "2i", 0.0858, 0.7191, 0.3957], ["H", "2i", 0.1041, 0.8773, 0.3327], ["H", "2i", 0.1125, 0.1518, 0.887], ["H", "2i", 0.1876, 0.5995, 0.1921], ["H", "2i", 0.2433, 0.4007, 0.1328], ["H", "2i", 0.2731, 0.566, 0.9857], ["H", "2i", 0.2987, 0.6009, 0.6342], ["H", "2i", 0.3405, 0.691, 0.8997], ["H", "2i", 0.3247, 0.013, 0.6211], ["H", "2i", 0.3585, 0.0825, 0.8707], ["H", "2i", 0.3602, 0.1523, 0.5445], ["H", "2i", 0.5537, 0.5472, 0.6377], ["Ni", "2i", 0.3379, 0.3546, 0.7667], ["O", "2i", 0.036, 0.743, 0.3164], ["O", "2i", 0.1501, 0.7782, 0.5891], ["O", "2i", 0.1332, 0.4129, 0.3685], ["O", "2i", 0.1453, 0.1611, 0.1223], ["O", "2i", 0.2044, 0.888, 0.1234], ["O", "2i", 0.2014, 0.1496, 0.3868], ["O", "2i", 0.2477, 0.5675, 0.8975], ["O", "2i", 0.2842, 0.192, 0.8797], ["O", "2i", 0.2982, 0.5364, 0.1441], ["O", "2i", 0.3809, 0.5003, 0.6395], ["O", "2i", 0.4194, 0.1376, 0.6263], ["O", "2i", 0.485, 0.8881, 0.8616]], "relaxed_in": "r²SCAN+U+rVV10 (U = 2.4 eV on Ni)", "starting_structure": "a measured one from the Crystallography Open Database"}, "ground_state": {"method": "r²SCAN+U+rVV10", "program": "our DFT code", "energy_above_hull_meV_per_atom": 0, "magnetic_order": "antiferromagnetic", "kind_of_order_is_decided_in_this_method": false}, "notes_on_the_results": {"notes": ["By Löwdin's projections, N1's p orbital along the axis of Vzz holds 0.98 electrons, and the two across it 1.06 each on average; N2's p orbital along the axis of Vzz holds 0.98 electrons, and the two across it 1.07 each on average. These counts move charge from anions to cations, so they compare only between sites with like neighbours, and to about 0.03 electron. In our tests an imbalance of under 0.2 electron followed the gradient poorly.", "Where the asymmetry is near 1, Vzz's sign and axis say little.", "The remaining notes are on the crystal's structure and ground state.", "Its volume ends 8% smaller than in the measured structure from which it began. The calculation leaves out thermal and zero-point expansion.", "The magnetic order is undecided, since the lowest states are too close to rank with confidence."]}, "run_times": {"this_property": ["Our DFT code, r²SCAN+U+rVV10 single point with electric field gradients (54 atoms, 105 k-points, spin-polarised): 3.8 min on 16 vCPUs (Intel Xeon).", "Our DFT code, r²SCAN+U+rVV10 single point (54 atoms, 105 k-points, spin-polarised): 3.0 min on 16 vCPUs (AMD EPYC).", "Together these used 1.8 vCPU-hours."]}}